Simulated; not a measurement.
{"formula": "SnB12H12", "space_group": "C2/c", "property": "refractive index and optical absorption", "method": {"name": "r²SCAN by independent particles, moved to HSE06's gap, without excitons, local fields, phonons or spin–orbit coupling", "program": "dft", "known_error": "In our tests on 54 crystals with direct gaps over 1.2 eV, it missed the refractive index measured below the gap by 3% on average, while Abbe numbers were about a quarter too high, and absorption near the edge was often only half the measured."}, "notes": ["The remaining notes are on the crystal's structure and ground state.", "The gap in r²SCAN is typically 20 to 30% too narrow, by our tests."], "caution": "Some of these results are doubtful; see the notes after them.", "values": {"refractive_index_at_long_wavelengths": 1.98, "electronic_permittivity": 3.93, "refractive_index_at_589_nm": 2.04, "refractive_index_at_589_nm_by_polarisation": {"perpendicular to the ab plane": 2.01, "along b": 2.03, "along a": 2.08}, "birefringence_at_long_wavelengths": 0.067, "birefringence_at_589_nm": 0.074, "abbe_number": 22, "onset_of_direct_absorption_at_1_per_μm_eV": 4.31, "onset_above_band_gap_eV": 0.0, "onset_of_direct_absorption_at_10_per_μm_eV": 4.78, "direct_absorption_at_589_nm_per_μm": 0, "efficiency_of_an_ideal_solar_cell_0.5_μm_thick_by_direct_absorption_percent": 0.0}, "structure": {"cell": {"a": 7.11, "b": 12.98, "c": 10.674, "beta": 90.51}, "sites": [["Sn", "4e", 0, 0.1791, 0.25], ["B", "8f", 0.0361, 0.1671, 0.9068], ["B", "8f", 0.0806, 0.0564, 0.8136], ["B", "8f", 0.0806, 0.2786, 0.8141], ["B", "8f", 0.1517, 0.2349, 0.6637], ["B", "8f", 0.1544, 0.0982, 0.6622], ["B", "8f", 0.2237, 0.1672, 0.7994], ["H", "8f", 0.0646, 0.1669, 0.0178], ["H", "8f", 0.1151, 0.3344, 0.1622], ["H", "8f", 0.1391, 0.3572, 0.8581], ["H", "8f", 0.1428, 0.0203, 0.3612], ["H", "8f", 0.2363, 0.4491, 0.3986], ["H", "8f", 0.2418, 0.2157, 0.3997]], "relaxed_in": "r²SCAN", "starting_structure": "a guess, made by putting other elements into another crystal's structure, and relaxing or resizing it with learned potentials"}, "ground_state": {"method": "r²SCAN", "program": "dft", "energy_above_hull_meV_per_atom": 0, "magnetic_order": "none"}, "notes_on_the_results": {"notes": ["Every transition is moved up by 0.58 eV, which makes the least direct gap 4.31 eV, as in HSE06. That is also its band gap.", "The transition across r²SCAN's least direct gap, at Γ, is allowed: its Kane energy 2|p|²/m is 1.72 eV, as a mean over polarisations.", "Some polarisation reaches 1 per μm at 4.31 eV, and at 4.66 eV all of them do, a spread of 0.35 eV. The first polarisation lies at 19° from c and the last along b, 90° apart.", "Up to 11 eV, the mean ε₂, smoothed by 0.1 eV, has peaks of 7.7 at 5.5 eV and 7.9 at 8.3 eV.", "Spin–orbit coupling, which is left out, narrows the least direct gap by 0.09 eV, and may move the onsets by as much.", "The onsets share the error of HSE06's gap. In our tests on crystals other than halides to which it gave 4 to 6 eV, HSE06 missed 14 measured band gaps by 0.4 eV on average, nearly always too narrow, and 28 edges of absorption by as much, either way."]}, "run_times": {"this_property": ["HSE06 single point with band energies (50 atoms, 12 k-points, bands at 5 k-points): 26 s on 16 vCPUs (Intel Xeon).", "r²SCAN single point with independent-particle optics (50 atoms, 45 k-points, 182 bands, k·p interpolation between the k-points): 48 s on 16 vCPUs (Intel Xeon).", "r²SCAN single point with independent-particle optics (50 atoms, 45 k-points, 1 k-point for the optics, 76 empty bands): 8 s on 16 vCPUs (AMD EPYC).", "Together these used 22 vCPU-minutes."]}}